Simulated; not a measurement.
{"conductor": "NiAl (CsCl type)", "boundary": "Σ3 (112)[1-10] symmetric tilt boundary", "disorientation_deg": 60.0, "guest": "S in place of Al", "series": ["The resistance that guests add to the Σ3 (112)[1-10] symmetric tilt boundary of NiAl (CsCl type)", "The resistance that S adds to conductors' grain boundaries"], "method": "Landauer transmission at zero bias between two semi-infinite perfect crystals, from plane-wave PAW DFT in our DFT code, in r²SCAN, PBEsol and LAK (the meta-GGA of Lebeda, Aschebrock and Kümmel), all on one structure. The junction's potential comes from a slab of 86 atoms, with about 15 Å or more of each crystal, k-points that span 38 Å or more, a Gaussian smearing of 0.1 eV and no search for lower electronic states. Each crystal's potential comes from a bulk run of its own. The plane waves fade out smoothly around 480 eV in r²SCAN, 360 eV in PBEsol and 570 eV in LAK. The conductance per area, G, is averaged over the electrons' energies at 300 K, with the atoms at rest, and is summed over 763 inequivalent k-points in r²SCAN, which the program refined. With G₁ and G₂ the perfect crystals' ballistic conductances, the specific resistance is 1/G − (1/G₁ + 1/G₂)/2, a formula that takes the arriving electrons' directions to be randomised. 1 fΩ m² is 10⁻¹⁵ Ω m². Those sizes and methods are of the cell with 4.98 guests per nm². The clean boundary has the same cutoffs, in its own repeat.", "structure_found_by": "The clean boundary is flat, ordered and at 0 K. 1,011 trials on interatomic potentials, ranked by the learned potential PET-MAD, proposed its forms, at the crystal's own composition. r²SCAN relaxed the best in a periodic bicrystal, whose boundaries are about 13 Å apart, and this is the lowest that ended soundly, or the simplest that ties with it. It was then set between two perfect crystals at r²SCAN's lattice, which were held at the offset of that bicrystal's grains, and r²SCAN relaxed the 20 Å between them again, in a slab with about 7 Å or more of each. At 1.24 guests per nm², a learned potential proposed the guest's sites, r²SCAN relaxed 4 of them, and the lowest sound one was taken. Each denser cell starts from that site in a smaller repeat, with no new search, so it needn't be the lowest form at its coverage, and whether it would form wasn't calculated. Every cell was relaxed as a bicrystal with guests at one of its two boundaries, whose grains could part and slide, and then between perfect crystals as the clean one was. The guests are an ordered array, and not a random one. The dilute guest had no moment over 0.1 μB, so no cell has spin.", "tests": "On 15 ordered grain boundaries in 11 conductors, 25 Å of each crystal in the slab changed the resistance by at most 0.5%. Relaxing a region about 10 Å thicker around each of those boundaries changed its resistance by at most 2%. As a second code, SIESTA with TBtrans repeated 200 of our smaller ordered boundaries in PBEsol, on the same structures and by the same formula. Of those, 95 had a guest, and 183 were drawn at random. It gave no result on 2 more. Our DFT code's whole resistance differed from SIESTA's by a median 1.3%, and by at most 20%. In seven null tests, in which the guest was the host's own atom in a shaken supercell, the resistance came within 1.5% of the clean boundary's, and our margin for a real change is twice that. Without the refined run, what the guests add in the main method moved by a median 0.2% of the clean boundary's resistance, and by at most 3%, in 51 cells of 19 cases. A null test at copper's coherent twin was then 3.6% off, so without that run the margin is 7% at a boundary that reflects under a tenth.", "lab_check": "We found no usable measurement of what a known amount of an impurity adds to a boundary's resistance. On elemental metals' clean boundaries this method missed its lab check, as in earlier studies, since real polycrystals resisted up to several times as much.", "the_dilute_site": {"about": "In r²SCAN, PBEsol and RPBE, on r²SCAN's structures, scaled to each method's lattice, at a fixed length and at 0 K. A negative energy favours the boundary over the guest's lowest such site in the bulk. In 20 tests, twice the area moved such an energy by about 0.04 eV on average (3 to 6% of the mean size), and by 0.2 eV at most. The lab check above isn't of these energies.", "sort": "in place of Al", "distance_from_the_boundary's_plane_A": 1.47, "segregation_energy_eV": {"r²SCAN": -0.82, "PBEsol": -0.75, "RPBE": -0.69}}, "by_coverage": [{"guests_per_nm2": 1.24, "guests'_spacing_along_their_rows_and_between_those_A": [9.5, 8.5], "doubts": ["Some of these results are doubtful; see the notes after them."], "results": {"r²SCAN": {"specific_resistance_fOhm_m2": 0.463, "conductance_per_fOhm_m2": 0.7048, "perfect_crystal's_ballistic_conductance_per_fOhm_m2": 1.05, "percent_of_channels_reflected": 32.7, "program's_estimate_of_the_k_sum's_error_in_the_conductance_percent": 0.8}, "PBEsol": {"specific_resistance_fOhm_m2": 0.45, "conductance_per_fOhm_m2": 0.7131, "perfect_crystal's_ballistic_conductance_per_fOhm_m2": 1.05, "percent_of_channels_reflected": 32.1, "program's_estimate_of_the_k_sum's_error_in_the_conductance_percent": 0.8}, "LAK": {"specific_resistance_fOhm_m2": 0.482, "conductance_per_fOhm_m2": 0.695, "perfect_crystal's_ballistic_conductance_per_fOhm_m2": 1.05, "percent_of_channels_reflected": 33.5, "program's_estimate_of_the_k_sum's_error_in_the_conductance_percent": 0.7}}, "clean_boundary's_specific_resistance_fOhm_m2": {"r²SCAN": 0.291, "PBEsol": 0.281, "LAK": 0.306}, "added_resistance_fOhm_m2": {"r²SCAN": 0.173, "PBEsol": 0.17, "LAK": 0.176}, "added_as_percent_of_the_clean": {"r²SCAN": 59, "PBEsol": 60, "LAK": 58}, "agreement": "All 3 methods with a value have it raise the resistance, by 58% to 60%.", "in_r²SCAN": {"guest's_neighbours_within_1.25_times_its_shortest_bonds_A": {"Ni": [2.21, 2.25, 2.25, 2.39, 2.49], "Al": [2.62, 2.67]}, "widening_over_the_clean_boundary_A": -0.01, "grains'_slide_from_the_start_A": 0.05, "largest_change_in_a_distance_under_3.5_A_from_the_start_A": 0.03, "guest's_Bader_charge_e": "left out, as the program doubted its basins"}, "notes_on_the_results": {"doubts": ["In r²SCAN and PBEsol and LAK this cell or the clean one lacks the second, refined self-consistent run, so their difference is less sure."]}}, {"guests_per_nm2": 2.49, "guests'_spacing_along_their_rows_and_between_those_A": [6.4, 6.3], "doubts": ["Some of these results are doubtful; see the notes after them."], "results": {"r²SCAN": {"specific_resistance_fOhm_m2": 0.66, "conductance_per_fOhm_m2": 0.6188, "perfect_crystal's_ballistic_conductance_per_fOhm_m2": 1.05, "percent_of_channels_reflected": 40.9, "program's_estimate_of_the_k_sum's_error_in_the_conductance_percent": 0.8}, "PBEsol": {"specific_resistance_fOhm_m2": 0.637, "conductance_per_fOhm_m2": 0.6293, "perfect_crystal's_ballistic_conductance_per_fOhm_m2": 1.05, "percent_of_channels_reflected": 40.1, "program's_estimate_of_the_k_sum's_error_in_the_conductance_percent": 0.8}, "LAK": {"specific_resistance_fOhm_m2": 0.683, "conductance_per_fOhm_m2": 0.6095, "perfect_crystal's_ballistic_conductance_per_fOhm_m2": 1.04, "percent_of_channels_reflected": 41.6, "program's_estimate_of_the_k_sum's_error_in_the_conductance_percent": 0.7}}, "clean_boundary's_specific_resistance_fOhm_m2": {"r²SCAN": 0.291, "PBEsol": 0.281, "LAK": 0.306}, "added_resistance_fOhm_m2": {"r²SCAN": 0.37, "PBEsol": 0.357, "LAK": 0.377}, "added_as_percent_of_the_clean": {"r²SCAN": 127, "PBEsol": 127, "LAK": 123}, "agreement": "All 3 methods with a value have it raise the resistance, by 123% to 127%.", "in_r²SCAN": {"guest's_neighbours_within_1.25_times_its_shortest_bonds_A": {"Ni": [2.21, 2.24, 2.24, 2.35, 2.42], "Al": [2.62, 2.67]}, "widening_over_the_clean_boundary_A": -0.01, "grains'_slide_from_the_start_A": 0.13, "largest_change_in_a_distance_under_3.5_A_from_the_start_A": 0.1, "guest's_Bader_charge_e": -0.95}, "notes_on_the_results": {"doubts": ["In r²SCAN and PBEsol and LAK this cell or the clean one lacks the second, refined self-consistent run, so their difference is less sure."]}}, {"guests_per_nm2": 4.98, "guests'_spacing_along_their_rows_and_between_those_A": [4.0, 5.0], "doubts": ["Some of these results are doubtful; see the notes after them."], "results": {"r²SCAN": {"specific_resistance_fOhm_m2": 1.0, "conductance_per_fOhm_m2": 0.5101, "perfect_crystal's_ballistic_conductance_per_fOhm_m2": 1.05, "percent_of_channels_reflected": 51.2, "program's_estimate_of_the_k_sum's_error_in_the_conductance_percent": 0.7}, "PBEsol": {"specific_resistance_fOhm_m2": 0.979, "conductance_per_fOhm_m2": 0.5179, "perfect_crystal's_ballistic_conductance_per_fOhm_m2": 1.05, "percent_of_channels_reflected": 50.7, "program's_estimate_of_the_k_sum's_error_in_the_conductance_percent": 0.7}, "LAK": {"specific_resistance_fOhm_m2": 1.03, "conductance_per_fOhm_m2": 0.503, "perfect_crystal's_ballistic_conductance_per_fOhm_m2": 1.04, "percent_of_channels_reflected": 51.9, "program's_estimate_of_the_k_sum's_error_in_the_conductance_percent": 0.7}}, "clean_boundary's_specific_resistance_fOhm_m2": {"r²SCAN": 0.291, "PBEsol": 0.281, "LAK": 0.306}, "added_resistance_fOhm_m2": {"r²SCAN": 0.714, "PBEsol": 0.698, "LAK": 0.725}, "added_as_percent_of_the_clean": {"r²SCAN": 246, "PBEsol": 249, "LAK": 237}, "agreement": "All 3 methods with a value have it raise the resistance, by 237% to 249%.", "in_r²SCAN": {"guest's_neighbours_within_1.25_times_its_shortest_bonds_A": {"Ni": [2.12, 2.15, 2.2, 2.22, 2.3], "Al": [2.45]}, "widening_over_the_clean_boundary_A": 0.09, "grains'_slide_from_the_start_A": 0.1, "largest_change_in_a_distance_under_3.5_A_from_the_start_A": 0.98, "guest's_Bader_charge_e": -1.03}, "notes_on_the_results": {"doubts": ["From its start at the searched site the grains slid by 0.1 Å, and neighbours' distances changed by up to 1.0 Å. So the boundary has changed its form, and the added resistance includes that.", "In r²SCAN and PBEsol and LAK this cell or the clean one lacks the second, refined self-consistent run, so their difference is less sure."]}}], "the_boundary": {"about": "In r²SCAN, for the clean boundary in the periodic bicrystal. A bond joins unlike atoms within 3.1 Å. An atom is disturbed if its neighbours lie, as a root mean square, over a tenth of the shortest bond from their places in either grain.", "lattice_constants_A": [2.864, 2.864, 2.864], "energy_J_m2": 0.427, "excess_volume_A3_per_A2": 0.12, "repeat's_area_A2": 20.1, "the_boundary's_plane_is": "a mirror", "disturbed_atoms_per_nm2": 29.9, "net_bonds_missing_per_nm2": 10.0, "shortest_distances_A": {"bicrystal": {"Al–Al": 2.61, "Al–Ni": 2.43, "Ni–Ni": 2.52}, "bulk": {"Al–Al": 2.86, "Al–Ni": 2.48, "Ni–Ni": 2.86}}}, "structure_at_4.98_guests_per_nm2": {"guest's_place_among_the_atoms_between_counted_from_0": 14, "repeat_in_the_plane_A": [[4.05, 0.0, 0.0], [0.0, 4.9602, 0.0]], "lower_crystal": {"fills_the_heights_below_A": 2.965, "vectors_A": [[4.05, 0.0, 0.0], [0.0, 4.9602, 0.0], [-2.025, 1.6534, 1.1691]], "atoms_A": [["Ni", 3.002, 0.032, 4.719], ["Al", 3.002, 0.859, 7.057]]}, "atoms_between_A": [["Al", 0.978, 0.852, 3.549], ["Ni", 0.978, 3.325, 3.563], ["Al", 3.001, 2.511, 4.729], ["Ni", 3.004, 0.027, 4.698], ["Al", 0.985, 4.152, 5.885], ["Ni", 0.97, 1.671, 5.891], ["Al", 2.986, 0.862, 7.036], ["Ni", 3.024, 3.328, 7.096], ["Ni", 0.94, 0.067, 8.189], ["Al", 1.002, 2.512, 8.263], ["Al", 2.984, 4.155, 9.334], ["Ni", 3.005, 1.6, 9.422], ["Al", 1.01, 0.526, 10.547], ["Ni", 1.82, 3.113, 11.195], ["S", 3.829, 2.47, 11.387], ["Ni", 2.951, 0.509, 11.866], ["Al", 0.949, 4.318, 13.129], ["Ni", 0.873, 1.74, 13.17], ["Al", 2.894, 2.587, 14.243], ["Ni", 2.955, 0.139, 14.34], ["Ni", 0.873, 3.405, 15.385], ["Al", 0.916, 0.929, 15.48], ["Al", 2.918, 4.224, 16.613], ["Ni", 2.941, 1.743, 16.618], ["Al", 0.906, 2.578, 17.775], ["Ni", 0.899, 0.087, 17.799], ["Ni", 2.926, 3.4, 18.937], ["Al", 2.927, 0.924, 18.955], ["Al", 0.902, 4.234, 20.125], ["Ni", 0.902, 1.76, 20.129], ["Al", 2.927, 2.587, 21.287], ["Ni", 2.927, 0.109, 21.296], ["Al", 0.902, 0.929, 22.46], ["Ni", 0.903, 3.408, 22.46]], "upper_crystal": {"fills_the_heights_above_A": 23.044, "vectors_A": [[-4.05, 0.0, 0.0], [0.0, -4.9602, 0.0], [2.025, -1.6534, 1.1691]], "atoms_A": [["Ni", 0.902, 5.062, 17.783], ["Al", 0.902, 4.235, 20.121]]}}, "run_times": ["r²SCAN relaxation between two leads, in our DFT code (58 atoms): 12 s on one H200.", "r²SCAN relaxation of a bicrystal and its third vector, in our DFT code, 2 runs (88 to 176 atoms): 71 to 127 s each on 32 vCPUs (AMD EPYC).", "r²SCAN relaxation of a bicrystal and its third vector, in our DFT code, 2 runs (88 to 176 atoms): 11 s each on one H200.", "r²SCAN relaxation between two leads, in our DFT code, 3 runs (58 to 232 atoms): 49 to 696 s each on 32 vCPUs (AMD EPYC, Intel Xeon).", "r²SCAN transmission in our DFT code, 2 runs (86 to 344 atoms): 40 to 213 s each on one H100.", "PBEsol transmission in our DFT code (344 atoms): 144 s on one H100.", "LAK transmission in our DFT code (344 atoms): 271 s on one H100.", "PBEsol transmission in our DFT code, 3 runs (86 to 172 atoms): 646 to 2,605 s each on 32 vCPUs (Intel Xeon).", "LAK transmission in our DFT code, 3 runs (86 to 172 atoms): 248 to 7,101 s each on 32 vCPUs (AMD EPYC, Intel Xeon).", "r²SCAN transmission in our DFT code, 2 runs (86 to 172 atoms): 899 to 2,608 s each on 32 vCPUs (Intel Xeon).", "r²SCAN relaxation of a bicrystal and its third vector, in our DFT code, 2 runs (44 atoms): 21 to 94 s each on 16 vCPUs (AMD EPYC)."]}